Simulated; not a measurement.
{"series": "A molecule breaks one of a surface atom's bonds (the proton's relay: none; the surface: Ge(100)-(2×1), with one OH and one H on each dimer, and every OH on the same side of the row; the site: 2; the bond: to *Ge (a back bond); the atom's end groups: (OH); the atom's bonds to the solid: 3)", "what_changes": "the etchant", "about": "These values are gathered from the members' own records, and the series may have further members that aren't given here. A pair of members is compared in the methods that have both. The methods disagree on it if two put it in opposite orders, each by more than any stated margin, and it's otherwise too close to tell if one is within that margin. Signs are counted likewise. A percentage is null where the mean size is within the margin. Agreement between methods doesn't show that they're right.", "quantities": [{"quantity": "the barrier from the lowest earlier minimum on the surface to the saddle, in eV"}, {"quantity": "the largest rise on the whole way from the reactants to the products, any desorption included, in eV"}, {"quantity": "the saddle's energy from the gas, in eV"}, {"quantity": "the reaction energy, in eV", "methods_and_checks": [{"for": ["HBr"], "about": "Plane-wave PAW DFT on slabs in VASP 6.6.1, with no zero-point terms. A learned potential proposed the structures, r²SCAN+rVV10 converged them, and any other method is a single point on those. Where 17 saddles from the same search were set against experiments, mostly for small molecules on silicon and metals, r²SCAN+rVV10's energy from the gas was off by 0.38 eV on average (70% of their mean size), and too low in 16. Against seven measured activation energies of eliminations from silanes, halodisilanes and germanes in the gas, r²SCAN+rVV10 with zero-point terms was off by 0.18 eV on average (8%), and missed our mark on the changes between like reactions (0.28 eV off, or about 100% of their mean size). On those molecules ωB97M-V (7%) and CCSD(T) (5%) met our marks. The highest step of one atom's removal didn't predict the measured activation energies of eight whole etches of Si and SiO₂, and missed our mark. Three of those, all by halogens or their atoms, had a stage for which no path to a stable product was found, and the other five were off by 0.8 eV on average (about 80%). These checks, and any counts of repeated searches, are from calculations in our DFT code, another code. The quickest 26 of 28 steps that were searched afresh in both codes had the same sort of outcome, though in one a search found only a part of the path. Their r²SCAN+rVV10 barriers and other energies differed by a mean 0.018 eV (under 2%), and by at most 0.05 eV but for two reaction energies (0.13 and 0.28 eV), whose searches probably found different products. The other 2 weren't compared. RPBE has no dispersion term, so can put a state that dispersion binds, as it does a large adsorbed molecule, far too high. The methods' agreement is therefore also counted without it."}, {"for": ["HCl", "HF", "H₂O"], "about": "Plane-wave PAW DFT on slabs in VASP 6.6.1, with no zero-point terms. A learned potential proposed the structures, r²SCAN+rVV10 converged them, and any other method is a single point on those. Where 17 saddles from the same search were set against experiments, mostly for small molecules on silicon and metals, r²SCAN+rVV10's energy from the gas was off by 0.38 eV on average (70% of their mean size), and too low in 16. Against seven measured activation energies of eliminations from silanes, halodisilanes and germanes in the gas, r²SCAN+rVV10 with zero-point terms was off by 0.18 eV on average (8%), and missed our mark on the changes between like reactions (0.28 eV off, or about 100% of their mean size). On those molecules ωB97M-V (7%) and CCSD(T) (5%) met our marks. The highest step of one atom's removal didn't predict the measured activation energies of eight whole etches of Si and SiO₂, and missed our mark. Three of those, all by halogens or their atoms, had a stage for which no path to a stable product was found, and the other five were off by 0.8 eV on average (about 80%). These checks, and any counts of repeated searches, are from calculations in our DFT code, another code. The quickest 26 of 28 steps that were searched afresh in both codes had the same sort of outcome, though in one a search found only a part of the path. Their r²SCAN+rVV10 barriers and other energies differed by a mean 0.018 eV (under 2%), and by at most 0.05 eV but for two reaction energies (0.13 and 0.28 eV), whose searches probably found different products. The other 2 weren't compared. RPBE has no dispersion term, so can put a state that dispersion binds, as it does a large adsorbed molecule, far too high. The methods' agreement is therefore also counted without it. A value “on a cluster” is a hybrid's on the slab, corrected to the named method on a cluster that is cut from it, and so isn't independent of that hybrid's."}], "members": [{"member": "HBr", "r²SCAN+rVV10": -0.45, "HSE06-D3(BJ)": -0.38, "rev-vdW-DF2": -0.4, "RPBE": 0.2}, {"member": "HCl", "note": "Its own record lists a doubt. In its adsorbed complex a proton is shared or has passed to a base. It's to the lowest product found, which is at another bond or site than the path. The path's own is -0.11 eV in r²SCAN+rVV10.", "r²SCAN+rVV10": -0.3, "HSE06-D3(BJ)": -0.17, "rev-vdW-DF2": -0.24, "RPBE": 0.32}, {"member": "HF", "note": "It's to the lowest product found, which is at another bond or site than the path. The path's own is -0.13 eV in r²SCAN+rVV10. ", "r²SCAN+rVV10": -0.2, "HSE06-D3(BJ)": 0.05, "rev-vdW-DF2": -0.11, "RPBE": 0.29}, {"member": "H₂O", "r²SCAN+rVV10": 0.14, "HSE06-D3(BJ)": 0.36, "rev-vdW-DF2": 0.2, "RPBE": 0.7, "ωB97M-V on a cluster": 0.28}], "agreement": {"margin": 0.03, "all methods but RPBE and ωB97M-V on a cluster": {"on_each_member's_sign": {"agree": 3, "disagree": 1}, "on_each_pair's_order": {"agree": 6, "disagree": 0}}, "all methods": {"on_each_member's_sign": {"agree": 1, "disagree": 3}, "on_each_pair's_order": {"agree": 5, "disagree": 0, "too_close_to_tell": 1}}, "HSE06-D3(BJ) against r²SCAN+rVV10": {"on_each_member's_sign": {"agree": 3, "disagree": 1}, "on_each_pair's_order": {"agree": 6, "disagree": 0}, "mean_difference": 0.167, "mean_absolute_difference_as_percent_of_the_mean_size": 61.5, "mean_absolute_difference_in_changes_between_members_as_percent_of_their_mean_size": 33.7}, "rev-vdW-DF2 against r²SCAN+rVV10": {"on_each_member's_sign": {"agree": 4, "disagree": 0}, "on_each_pair's_order": {"agree": 6, "disagree": 0}, "mean_difference": 0.065, "mean_absolute_difference_as_percent_of_the_mean_size": 23.9, "mean_absolute_difference_in_changes_between_members_as_percent_of_their_mean_size": 6.4}, "RPBE against r²SCAN+rVV10": {"on_each_member's_sign": {"agree": 1, "disagree": 3}, "on_each_pair's_order": {"agree": 5, "disagree": 0, "too_close_to_tell": 1}, "mean_difference": 0.58, "mean_absolute_difference_as_percent_of_the_mean_size": 212.8, "mean_absolute_difference_in_changes_between_members_as_percent_of_their_mean_size": 28.9}}}, {"quantity": "the adsorption energy, in eV", "methods_and_checks": ["Plane-wave PAW DFT on slabs in VASP 6.6.1, with no zero-point terms. A learned potential proposed the structures, r²SCAN+rVV10 converged them, and any other method is a single point on those. Where 17 saddles from the same search were set against experiments, mostly for small molecules on silicon and metals, r²SCAN+rVV10's energy from the gas was off by 0.38 eV on average (70% of their mean size), and too low in 16. Against seven measured activation energies of eliminations from silanes, halodisilanes and germanes in the gas, r²SCAN+rVV10 with zero-point terms was off by 0.18 eV on average (8%), and missed our mark on the changes between like reactions (0.28 eV off, or about 100% of their mean size). On those molecules ωB97M-V (7%) and CCSD(T) (5%) met our marks. The highest step of one atom's removal didn't predict the measured activation energies of eight whole etches of Si and SiO₂, and missed our mark. Three of those, all by halogens or their atoms, had a stage for which no path to a stable product was found, and the other five were off by 0.8 eV on average (about 80%). These checks, and any counts of repeated searches, are from calculations in our DFT code, another code. The quickest 26 of 28 steps that were searched afresh in both codes had the same sort of outcome, though in one a search found only a part of the path. Their r²SCAN+rVV10 barriers and other energies differed by a mean 0.018 eV (under 2%), and by at most 0.05 eV but for two reaction energies (0.13 and 0.28 eV), whose searches probably found different products. The other 2 weren't compared. RPBE has no dispersion term, so can put a state that dispersion binds, as it does a large adsorbed molecule, far too high. The methods' agreement is therefore also counted without it. A value “on a cluster” is a hybrid's on the slab, corrected to the named method on a cluster that is cut from it, and so isn't independent of that hybrid's."], "members": [{"member": "HCl", "note": "Its own record lists a doubt. Its path starts with one bond already parted, for which no saddle was located. In its adsorbed complex a proton is shared or has passed to a base.", "r²SCAN+rVV10": -0.79, "HSE06-D3(BJ)": -0.75, "rev-vdW-DF2": -0.79, "RPBE": -0.12, "ωB97M-V on a cluster": -0.67}, {"member": "HF", "r²SCAN+rVV10": -0.83, "HSE06-D3(BJ)": -0.75, "rev-vdW-DF2": -0.79, "RPBE": -0.45, "ωB97M-V on a cluster": -0.74}, {"member": "H₂O", "r²SCAN+rVV10": -0.72, "HSE06-D3(BJ)": -0.66, "rev-vdW-DF2": -0.69, "RPBE": -0.29, "ωB97M-V on a cluster": -0.65}], "agreement": {"margin": 0.03, "all methods but RPBE and ωB97M-V on a cluster": {"on_each_member's_sign": {"agree": 3, "disagree": 0}, "on_each_pair's_order": {"agree": 2, "disagree": 0, "too_close_to_tell": 1}}, "all methods": {"on_each_member's_sign": {"agree": 3, "disagree": 0}, "on_each_pair's_order": {"agree": 1, "disagree": 1, "too_close_to_tell": 1}}, "HSE06-D3(BJ) against r²SCAN+rVV10": {"on_each_member's_sign": {"agree": 3, "disagree": 0}, "on_each_pair's_order": {"agree": 2, "disagree": 0, "too_close_to_tell": 1}, "mean_difference": 0.06, "mean_absolute_difference_as_percent_of_the_mean_size": 7.7, "mean_absolute_difference_in_changes_between_members_as_percent_of_their_mean_size": 36.4}, "rev-vdW-DF2 against r²SCAN+rVV10": {"on_each_member's_sign": {"agree": 3, "disagree": 0}, "on_each_pair's_order": {"agree": 2, "disagree": 0, "too_close_to_tell": 1}, "mean_difference": 0.0233, "mean_absolute_difference_as_percent_of_the_mean_size": 3.0, "mean_absolute_difference_in_changes_between_members_as_percent_of_their_mean_size": 36.4}, "RPBE against r²SCAN+rVV10": {"on_each_member's_sign": {"agree": 3, "disagree": 0}, "on_each_pair's_order": {"agree": 2, "disagree": 1}, "mean_difference": 0.493, "mean_absolute_difference_as_percent_of_the_mean_size": 63.2, "mean_absolute_difference_in_changes_between_members_as_percent_of_their_mean_size": 263.6}, "ωB97M-V on a cluster against r²SCAN+rVV10": {"on_each_member's_sign": {"agree": 3, "disagree": 0}, "on_each_pair's_order": {"agree": 2, "disagree": 0, "too_close_to_tell": 1}, "mean_difference": 0.0933, "mean_absolute_difference_as_percent_of_the_mean_size": 12.0, "mean_absolute_difference_in_changes_between_members_as_percent_of_their_mean_size": 45.5}}}]}